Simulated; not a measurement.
{"formula": "AgGaTe2", "space_group": "I-42d", "property": "the electronic permittivity and Born charges in a chosen functional, on the same structure", "method": {"name": "the electrons' response, starting from the crystal as relaxed in r²SCAN+rVV10", "program": "our DFT code", "settings": {"functional": "hse06"}, "as_run": ["Our DFT code calculated the response to a field by perturbation theory in HSE06, on the structure from r²SCAN+rVV10."], "in_general": "Perturbation theory in the chosen functional, with no U, gives the electrons' response to a uniform field, with local fields and exchange and correlation. The structure and magnetic order stay the ground state's, so a difference between functionals is the electrons' alone. Against about 20 crystals' measurements, the mean permittivity in PBEsol was typically 10% high, in r²SCAN 4% high and in HSE06 2% off, more at narrow gaps. Our DFT code, or in a repeat VASP, gives the permittivity and the Born charges, and our own scripts impose the crystal's symmetry and the charges' sum rule, and take square roots for the indices."}, "notes": ["Our DFT code calculated the response to a field by perturbation theory in HSE06, on the structure from r²SCAN+rVV10."], "caution": "Some of these results are doubtful; see the notes after them.", "structure": {"cell": {"a": 6.327, "c": 12.05}, "sites": [["Ag", "4a", 0, 0, 0], ["Ga", "4b", 0, 0, 0.5], ["Te", "8d", 0.2684, 0.25, 0.125]], "relaxed_in": "r²SCAN+rVV10", "starting_structure": "a measured one from the Crystallography Open Database"}, "values": {"electronic_permittivity_in_HSE06": null, "refractive_index_in_HSE06": null, "birefringence_in_HSE06": null}, "notes_on_the_results": {"notes": ["This tool's values are printed only as calculated, and are too unsure to count as results. The response to a field didn't converge with the k-points of our usual mesh, and a run on a finer one gave no result.", "Electronic permittivity ε∞, with the ions held: 8.03 in the plane of a and b and 8.07 along c, with a mean of 8.04. Well below the gap and above the vibrations, the mean gives a refractive index of 2.836, and the birefringence is 0.008, with the higher index for a field along c.", "Born charges in e, as means over directions: Ag +1.08, Ga +2.62, Te −1.85 (principal values −2.52, −1.64 and −1.38)."]}, "run_times": {"this_calculation": ["Our DFT code, HSE06 single point (8 atoms, 32 k-points): 23 s on 16 vCPUs (AMD EPYC).", "Our DFT code, HSE06 DFPT permittivity and Born charges with their ground state (8 atoms, 32 k-points): 8.7 min on 16 vCPUs (AMD EPYC).", "Our DFT code, r²SCAN DFPT permittivity and Born charges with their ground state (8 atoms, 32 k-points): 92 s on 4 vCPUs (AMD EPYC).", "Our DFT code, r²SCAN DFPT permittivity and Born charges with their ground state (8 atoms, 147 k-points, 320-point k-mesh for the field's response in a reduced basis): 4.3 min on 16 vCPUs (Intel Xeon).", "Our DFT code, r²SCAN DFPT permittivity and Born charges with their ground state (8 atoms, 800 k-points, 1,920-point k-mesh for the field's response in a reduced basis): 15 min on 32 vCPUs (Intel Xeon).", "Our DFT code, HSE06 DFPT permittivity and Born charges with their ground state, unfinished (8 atoms, 147 k-points): 10 h on 32 vCPUs (Intel Xeon).", "Together these used 332 vCPU-hours."]}}